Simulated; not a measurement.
{"formula": "ScTa4Fe5", "space_group": "P4/mmm", "property": "relaxed structure and formation energy", "method": {"name": "r²SCAN", "program": "our DFT code", "known_error": "On magnetic metals in our tests, it missed measured formation enthalpies by 0.08 eV per atom and volumes by 2% on average. Its competing phases and elements may have used any of our builds. Put on one zero, their energies agreed within 0.13 meV per atom in nine of ten, but about one magnetic run in fifty ended in another state."}, "notes": ["A learned potential took the relaxation's first steps, and DFT finished it. No distortion of lower symmetry was looked for, except any that an order of spins or orbitals brings, so the crystal may be unstable against one.", "The values with spin–orbit coupling rest on a further run, with no atom moved and the spins started along c. All the others leave it out. In our tests on six compounds, our DFT code and VASP differed by 0.01 eV per atom on average in the coupling's effect on the formation energy.", "The hull is built from a list of measured and predicted phases of these elements, in the same method. Most of those were relaxed by a learned potential and then loosely by DFT, which in a few left the potential's cell as it was.", "In our tests the cohesive energies of 22 transition metals missed by 0.4 eV per atom on average, and a compound carries its elements' errors in proportion.", "The states at the Fermi level are averaged over about 0.1 eV.", "A label such as Ta1 counts that element's sites, in the structure's order.", "The formation energy is relative to hcp Sc (ferromagnetic in r²SCAN, unlike the real metal; the moments lower that metal by about 40 meV per Sc atom), bcc Ta and ferromagnetic bcc Fe.", "Our list of phases has no other structure of this formula, so none was compared.", "r²SCAN puts the magnetic metals Cr, Fe and Co too low in energy beside many of their compounds, so one that has been made can seem unstable, most of all where that element is among its competing phases. In our tests, the formation energies of CoSb, Co₂P, Zr₂Co, HfCo₂, FeGe, FeSi and Cr₃Si lay about 0.1 to 0.2 eV per atom above measured ones, but those of Pt's alloys with Cr or Fe (CrPt₃, FePt, FePt₃ and Fe₃Pt) lay about as far below.", "r²SCAN can give a metal moments that are too large, or that the real one lacks, and can choose the wrong order."], "caution": "Some of these results are doubtful; see the notes after them.", "values": {"formation_energy_eV_per_atom": -0.041, "energy_above_hull_meV_per_atom": 68, "cohesive_energy_eV_per_atom": 5.96, "band_gap_eV": 0.0, "states_at_fermi_level_per_eV_per_atom": 0.72, "unenhanced_sommerfeld_coefficient_mJ_per_K2_per_mol_of_atoms": 1.69, "density_g_per_cm3": 11.96, "volume_Å3_per_atom": 14.55, "magnetic_order": "antiferromagnetic", "kind_of_order_is_decided_in_this_method": true, "net_moment_μB_per_formula_unit": 0.0, "formation_energy_with_spin_orbit_eV_per_atom": -0.053, "band_gap_with_spin_orbit_eV": 0.0, "states_at_fermi_level_with_spin_orbit_per_eV_per_atom": 0.69, "dimensions_of_bonding": 3, "is_polar": false, "nearest_neighbours_Å": {"Ta–Fe": 2.56, "Sc–Fe": 2.79}, "neighbours": {"Sc": "8 Fe at 2.79 Å, 4 Sc at 3.05 Å and 2 Ta at 3.15 Å", "Ta1": "8 Fe (4 at 2.56 and 4 at 2.68 Å), 5 Ta (4 at 3.05 and 1 at 3.11 Å) and 1 Sc at 3.15 Å", "Ta2": "8 Fe (4 at 2.64 and 4 at 2.65 Å) and 6 Ta (4 at 3.05, 1 at 3.09 and 1 at 3.11 Å)", "Fe1": "8 Ta at 2.65 Å and 6 Fe (4 at 3.05 and 2 at 3.06 Å)", "Fe2": "4 Ta at 2.56 Å, 4 Sc at 2.79 Å and 5 Fe (1 at 2.98 and 4 at 3.05 Å)", "Fe3": "8 Ta (4 at 2.64 and 4 at 2.68 Å) and 6 Fe (1 at 2.98, 4 at 3.05 and 1 at 3.06 Å)"}, "lowest_mixture_of_other_formulas": [{"formula": "Ta7Fe6", "space_group": "R-3m", "share_of_atoms": 0.506, "formation_energy_eV_per_atom": -0.089, "structure_is_from": "the Materials Project"}, {"formula": "Sc3TaFe8", "space_group": "R3m", "share_of_atoms": 0.4, "formation_energy_eV_per_atom": -0.159, "structure_is_from": "Alexandria"}, {"formula": "Ta", "space_group": "P-42_1m", "share_of_atoms": 0.094, "formation_energy_eV_per_atom": -0.01, "lies_below_the_elements_reference": true, "structure_is_from": "the Materials Project"}], "energy_above_that_mixture_meV_per_atom": 68}, "structure": {"cell": {"a": 3.053, "c": 15.612}, "sites": [["Sc", "1a", 0, 0, 0], ["Ta", "2g", 0, 0, 0.2017], ["Ta", "2g", 0, 0, 0.4011], ["Fe", "1d", 0.5, 0.5, 0.5], ["Fe", "2h", 0.5, 0.5, 0.1131], ["Fe", "2h", 0.5, 0.5, 0.3038]], "relaxed_in": "r²SCAN", "before_relaxation": {"source": "a calculated one from the Alexandria database", "space_group": "P4/mmm", "cell": {"a": 3.063, "c": 15.461}, "sites": [["Sc", "1a", 0, 0, 0], ["Ta", "2g", 0, 0, 0.2012], ["Ta", "2g", 0, 0, 0.4009], ["Fe", "1d", 0.5, 0.5, 0.5], ["Fe", "2h", 0.5, 0.5, 0.1101], ["Fe", "2h", 0.5, 0.5, 0.3017]]}}, "notes_on_the_results": {"notes": ["In its magnetic order, a distortion strains the crystal by up to 1.1%, which is averaged out in the structure that is given."]}, "run_times": {"relaxation_and_ground_state": ["The learned potential PET-OMat, first guess at the structure, which DFT may not use (10 atoms): 14 s on 4 vCPUs (AMD EPYC).", "Our DFT code, r²SCAN single point, 19 runs (10 atoms): from 14 s (256 k-points, light settings) to 2.3 min (576 k-points, spin-polarised) on 4 vCPUs (Intel Xeon), summing to 11 min.", "Our DFT code, r²SCAN single point, 22 runs (spin-polarised): from 8 s (20 atoms, 128 k-points, light settings) to 55 s (40 atoms, 64 k-points, light settings) on 16 vCPUs, summing to 8.6 min.", "Our DFT code, r²SCAN relaxation, 10 runs (spin-polarised): from 15 s (10 atoms, 256 k-points, 7 steps) to 83 s (10 atoms, 576 k-points, 5 steps) on 16 vCPUs, summing to 6.1 min.", "Our DFT code, r²SCAN single point, 2 runs (10 atoms, 256 k-points, spin-polarised, light settings): 60 to 62 s each on 4 vCPUs (Intel Xeon).", "Our DFT code, r²SCAN single point, 2 runs (20 atoms, 128 k-points, spin-polarised, light settings): 19 s to 2.7 min each on 16 vCPUs (AMD EPYC).", "Our DFT code, r²SCAN single point with band energies (20 atoms, 288 k-points, bands at 174 k-points, spin-polarised): 2.3 min on 16 vCPUs (Intel Xeon).", "Our DFT code, r²SCAN single point with density of states (20 atoms, 72 k-points, 576-point k-mesh for the density of states, spin-polarised): 43 s on 16 vCPUs (AMD EPYC).", "Our DFT code, r²SCAN+SOC single point with density of states (20 atoms, 72 k-points, 576-point k-mesh for the density of states): 1.7 min on 16 vCPUs (AMD EPYC).", "Together these used 6.9 vCPU-hours."]}}